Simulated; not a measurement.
{"formula": "NiIr2Se4", "space_group": "Fd-3m", "property": "optical response and colour of a metal", "method": {"name": "r²SCAN", "program": "dft", "known_error": "In our tests on 21 metals, its reflectance near 633 nm missed the measured one by 4 percentage points in the median, but by 19 to 28 in copper, TiN and AuAl₂, and in an earlier test by 38 in VN."}, "notes": ["The spectrum is that of independent particles, without local fields or spin–orbit coupling. The free electrons' damping isn't calculated, but taken as 0.1 eV. The transitions between bands are smeared by 0.1 eV, and their lifetimes, which would smooth peaks and dips, are left out.", "A reflectance is a flat surface's at normal incidence, and the colour is that of its mirror reflection in daylight. They and ε are means over polarisations. The film is free-standing and has that mean ε, and the sunlight is AM1.5G. The sphere is far smaller than the wavelength, and a value for a range is a mean over photon energy.", "The lowest plasmon is taken as the first energy at which ε₁ rises through zero with an ε₂ under 2, or under 5 if that zero is sharp. The strongest peak of energy loss can lie far higher. Over 8 eV ε₁ often grazes zero, so the plasmon can be many eV wide, and another zero could have counted. Its energy hasn't been tested against measurement."], "structure": {"origin_choice": 2, "cell": {"a": 10.207}, "sites": [["Ni", "8a", 0.125, 0.125, 0.125], ["Ir", "16d", 0.5, 0.5, 0.5], ["Se", "32e", 0.2561, 0.2561, 0.2561]], "relaxed_in": "r²SCAN", "starting_structure": "a guess, made by putting other elements into a structure that a learned potential had relaxed, and scaling its cell"}, "values": {"unscreened_plasma_energy_of_free_electrons_eV": 2.45, "lowest_plasmon_eV": 21.44, "interband_onset_eV": null, "reflectance_percent": {"450 nm": 47, "550 nm": 44, "633 nm": 41, "650 nm": 42}, "permittivity_at_633_nm": {"ε1": 7.6, "ε2": 13}, "interband_ε2": {"0.5 eV": 78, "0.75 eV": 22, "1 eV": 7.1, "1.25 eV": 6.0, "1.5 eV": 9.0, "2 eV": 12, "3 eV": 11, "5 eV": 7.0}, "colour_CIELAB": {"L*": 72, "a*": -4, "b*": -4, "C*": 6}, "sunlight_absorbed_by_an_opaque_piece_percent": 54, "daylight_through_a_10_nm_film_percent": 29, "absorption_of_a_small_sphere_in_water_um2_per_um3": {"400 to 700 nm": 14, "700 to 1350 nm": 8.5}, "mean_interband_ε2_from_800_to_2500_nm": 18}, "ground_state": {"method": "r²SCAN", "program": "dft", "energy_above_hull_meV_per_atom": 26, "magnetic_order": "none"}, "notes_on_the_results": {"notes": ["The mean ε₁ first rises through zero at 0.26 eV, but with an ε₂ of 127 that is too damped to count as a plasmon. The lowest zero that is sharp, or has little loss, is the plasmon at 21.44 eV.", "Up to 8 eV, the mean ε₂ of the transitions between bands has local peaks of 18 at 2.4 eV and 10 at 6.0 eV. It is already over 1 at 0.3 eV, the lowest energy that is looked at, so no onset is given. A clear window, in which it stays under 1 just above the plasmon, is looked for only where the plasmon lies under 5 eV.", "Between 0.5 and 5 eV, a small sphere of it in water absorbs with its most prominent peak at 1.09 eV, where its cross-section for each volume is 20 μm² per μm³ and ε is −2.6 + 5.7i. By 5 eV that cross-section has risen further, to 39. The sphere's plasmon needs ε₁ near −3.5 and a small ε₂."]}, "run_times": {"this_property": ["r²SCAN single point with independent-particle optics (14 atoms, 6×6×6 k-mesh, 225 bands, k·p interpolation between the k-points): 52 s on 4 vCPUs (AMD EPYC)."]}}